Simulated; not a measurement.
{"series": "the O vacancy in a stack of amorphous SiO₂ on monolayer MoS₂, by its depth at interface 1, monolayer MoS₂ under amorphous SiO₂", "what_changes": "its depth, and with it the local bonds and strain, and the potential of any built-in field, which in a glass is an accident of this small cell", "about": "These values are gathered from the members' own records, and the series may have further members that aren't given here. A pair of members is compared in the methods that have both. The methods disagree on it if two put it in opposite orders, each by more than any stated margin, and it's otherwise too close to tell if one is within that margin. Signs are counted likewise. A percentage is null where the mean size is within the margin. Agreement between methods doesn't show that they're right.", "quantities": [{"quantity": "the level +2/+1, in eV over the valence edge of monolayer MoS₂", "methods_and_checks": ["Plane-wave PAW DFT, with waves that fade out about a cutoff of 510 eV and end at 561, the one k-point (¼, ¼, ¼) and 0.01 eV of Gaussian smearing. The meta-GGA r²SCAN and the screened hybrid HSE06 each relaxed all the atoms, at a fixed lattice. In this stack r²SCAN has rVV10 and HSE06 has D3(BJ), and the others have no dispersion. In the model that corrects for periodic images, the sheet has its bulk crystal's permittivities over one layer's spacing, and a further 0.6 Å of vacuum, with smoothed edges, parts it from the insulator on each side. That width was fitted to the far atoms' potentials in 58 charged states of such stacks with glasses, and in five with h-BN. Each cell is a periodic stack of 200 to 350 atoms or so, and a charge's images are corrected for in a model of layered dielectrics. Each charge has the lowest form that a search found near that site with the charge kept at the defect. Where a level lies outside the stack's gap, one of its charges is only metastable, and may lie several eV over a form that gives its carrier to the bands. A layer's band edges are calculated apart, in the same functional on a k-mesh, and lined up by the potential at its inner atoms. They are the bulk material's, and lack a thin layer's confinement, though a monolayer's are those of the lone sheet. A crystal's have r²SCAN's shift from spin–orbit coupling, which nothing else has, and a glass's lie in the tails of its bands. Against 10 measured levels of dangling bonds at Si and SiC under SiO₂, HSE06 was 0.58 eV off on average (28% of the gap). That failed our check, as it did no better between like cases than predicting no change. On Si its +1/0 levels were on average 0.31 eV too low (28%), and its 0/−1 levels 0.13 eV too high (12%). On SiC those of a C adatom over a second-layer C, which may not be the measured centre, were 2.01 eV too high (62%). Against 46 measured levels of main-group defects in bulk crystals, placed in the middle of such stacks' channels, HSE06 gave a value for 43, and was 0.13 eV off on average (7% of the gap). That missed our marks, but beat predicting no change between like cases. Against 24 measured levels of transition metals placed likewise, HSE06 was 0.18 eV off on average (13% of the gap). That passed our check. Against 9 measured levels in insulators, which are less surely assigned, HSE06 gave a value for 7, and was 0.54 eV off on average (8% of the insulator's calculated gap), mostly too low. That missed our marks, but beat predicting no change between like cases. Against 36 measured valence offsets at insulators, HSE06 was 0.73 eV off on average (36% of their size), mostly too low. That missed our marks, but beat predicting no change between like cases. HSE06's isotropic hyperfine couplings were a median of 22% from 9 measured ones. That missed our marks, but beat predicting no change between like cases."], "members": [{"member": "1.8 Å into the amorphous SiO₂ from interface 1, monolayer MoS₂ under amorphous SiO₂ (at O149, which was bonded to two Si)", "note": "In HSE06 these two charges are never the lowest together. In HSE06's charge +2 and +1 the whole sheet has slid along the film, as only so small a cell allows. That is in its energy. In HSE06's charge +2 and +1 the atoms that have moved or rebonded reach nearly or right across the cell, so that form may need its own periodic images. ", "TASK": 0.14}, {"member": "2.7 Å into the amorphous SiO₂ from interface 1, monolayer MoS₂ under amorphous SiO₂ (at O106, which was bonded to two Si)", "note": "In HSE06 these two charges are never the lowest together. A cell of twice the area moves HSE06's energy of charge +2 by +0.26 eV, so the values aren't converged to better than that.", "HSE06": 0.47, "HISS": 0.37, "TASK": -0.32, "r²SCAN": 0.04}, {"member": "4.1 Å into the amorphous SiO₂ from interface 1, monolayer MoS₂ under amorphous SiO₂ (at O130, which was bonded to two Si)", "note": "In HSE06 these two charges are never the lowest together. In HSE06's charge +2 the whole sheet has slid along the film, as only so small a cell allows. That is in its energy.", "HSE06": 0.97, "HISS": 1.02, "TASK": 0.17}, {"member": "5.1 Å into the amorphous SiO₂ from interface 1, monolayer MoS₂ under amorphous SiO₂ (at O117, which was bonded to two Si)", "note": "In HSE06 these two charges are never the lowest together. A cell of twice the area moves HSE06's energy of charge +2 by +0.26 eV, so the values aren't converged to better than that.", "HSE06": 0.86, "HISS": 0.84, "TASK": 0.65, "r²SCAN": 0.54}, {"member": "6.1 Å into the amorphous SiO₂ from interface 1, monolayer MoS₂ under amorphous SiO₂ (at O155, which was bonded to two Si)", "note": "In HSE06 these two charges are never the lowest together.", "HSE06": 0.65, "HISS": 0.76, "TASK": 0.5, "r²SCAN": 0.19}, {"member": "7.5 Å into the amorphous SiO₂ from interface 1, monolayer MoS₂ under amorphous SiO₂ (at O97, which was bonded to two Si)", "note": "In HSE06 these two charges are never the lowest together. In HSE06's charge +2 the whole sheet has slid along the film, as only so small a cell allows. That is in its energy.", "HSE06": 1.08, "HISS": 1.12, "TASK": 1.06, "r²SCAN": 0.87}]}, {"quantity": "the level +2/0, in eV over the valence edge of monolayer MoS₂", "methods_and_checks": ["Plane-wave PAW DFT, with waves that fade out about a cutoff of 510 eV and end at 561, the one k-point (¼, ¼, ¼) and 0.01 eV of Gaussian smearing. The meta-GGA r²SCAN and the screened hybrid HSE06 each relaxed all the atoms, at a fixed lattice. In this stack r²SCAN has rVV10 and HSE06 has D3(BJ), and the others have no dispersion. In the model that corrects for periodic images, the sheet has its bulk crystal's permittivities over one layer's spacing, and a further 0.6 Å of vacuum, with smoothed edges, parts it from the insulator on each side. That width was fitted to the far atoms' potentials in 58 charged states of such stacks with glasses, and in five with h-BN. Each cell is a periodic stack of 200 to 350 atoms or so, and a charge's images are corrected for in a model of layered dielectrics. Each charge has the lowest form that a search found near that site with the charge kept at the defect. Where a level lies outside the stack's gap, one of its charges is only metastable, and may lie several eV over a form that gives its carrier to the bands. A layer's band edges are calculated apart, in the same functional on a k-mesh, and lined up by the potential at its inner atoms. They are the bulk material's, and lack a thin layer's confinement, though a monolayer's are those of the lone sheet. A crystal's have r²SCAN's shift from spin–orbit coupling, which nothing else has, and a glass's lie in the tails of its bands. Against 10 measured levels of dangling bonds at Si and SiC under SiO₂, HSE06 was 0.58 eV off on average (28% of the gap). That failed our check, as it did no better between like cases than predicting no change. On Si its +1/0 levels were on average 0.31 eV too low (28%), and its 0/−1 levels 0.13 eV too high (12%). On SiC those of a C adatom over a second-layer C, which may not be the measured centre, were 2.01 eV too high (62%). Against 46 measured levels of main-group defects in bulk crystals, placed in the middle of such stacks' channels, HSE06 gave a value for 43, and was 0.13 eV off on average (7% of the gap). That missed our marks, but beat predicting no change between like cases. Against 24 measured levels of transition metals placed likewise, HSE06 was 0.18 eV off on average (13% of the gap). That passed our check. Against 9 measured levels in insulators, which are less surely assigned, HSE06 gave a value for 7, and was 0.54 eV off on average (8% of the insulator's calculated gap), mostly too low. That missed our marks, but beat predicting no change between like cases. Against 36 measured valence offsets at insulators, HSE06 was 0.73 eV off on average (36% of their size), mostly too low. That missed our marks, but beat predicting no change between like cases. HSE06's isotropic hyperfine couplings were a median of 22% from 9 measured ones. That missed our marks, but beat predicting no change between like cases."], "members": [{"member": "1.8 Å into the amorphous SiO₂ from interface 1, monolayer MoS₂ under amorphous SiO₂ (at O149, which was bonded to two Si)", "note": "In HSE06's charge +2 and +1 the whole sheet has slid along the film, as only so small a cell allows. That is in its energy. In HSE06's charge +2 and +1 the atoms that have moved or rebonded reach nearly or right across the cell, so that form may need its own periodic images. ", "HSE06": 0.52, "HISS": 0.37, "TASK": -0.46, "r²SCAN": 0.24}, {"member": "2.7 Å into the amorphous SiO₂ from interface 1, monolayer MoS₂ under amorphous SiO₂ (at O106, which was bonded to two Si)", "note": "A cell of twice the area moves HSE06's energy of charge +2 by +0.26 eV, so the values aren't converged to better than that.", "HSE06": 0.08, "HISS": 0.06, "TASK": -0.39, "r²SCAN": -0.2}, {"member": "4.1 Å into the amorphous SiO₂ from interface 1, monolayer MoS₂ under amorphous SiO₂ (at O130, which was bonded to two Si)", "note": "In HSE06's charge +2 the whole sheet has slid along the film, as only so small a cell allows. That is in its energy.", "HSE06": -0.43, "HISS": -0.36, "TASK": -0.98, "r²SCAN": -0.7}, {"member": "5.1 Å into the amorphous SiO₂ from interface 1, monolayer MoS₂ under amorphous SiO₂ (at O117, which was bonded to two Si)", "note": "A cell of twice the area moves HSE06's energy of charge +2 by +0.26 eV, so the values aren't converged to better than that.", "HSE06": 0.16, "HISS": 0.22, "TASK": -0.11, "r²SCAN": -0.05}, {"member": "6.1 Å into the amorphous SiO₂ from interface 1, monolayer MoS₂ under amorphous SiO₂ (at O155, which was bonded to two Si)", "HSE06": 0.37, "HISS": 0.47, "TASK": 0.21, "r²SCAN": 0.06}, {"member": "7.5 Å into the amorphous SiO₂ from interface 1, monolayer MoS₂ under amorphous SiO₂ (at O97, which was bonded to two Si)", "note": "In HSE06's charge +2 the whole sheet has slid along the film, as only so small a cell allows. That is in its energy.", "HSE06": -0.18, "HISS": -0.05, "TASK": -0.06, "r²SCAN": -0.38}], "agreement": {"margin": 0.05, "HISS against HSE06": {"on_each_member's_sign": {"agree": 5, "disagree": 0, "too_close_to_tell": 1}, "on_each_pair's_order": {"agree": 14, "disagree": 1}, "mean_difference": 0.0317, "mean_absolute_difference_as_percent_of_the_mean_size": 30.5, "mean_absolute_difference_in_changes_between_members_as_percent_of_their_mean_size": 27.3}, "TASK against HSE06": {"on_each_member's_sign": {"agree": 3, "disagree": 3}, "on_each_pair's_order": {"agree": 9, "disagree": 5, "too_close_to_tell": 1}, "mean_difference": -0.385, "mean_absolute_difference_as_percent_of_the_mean_size": 146.6, "mean_absolute_difference_in_changes_between_members_as_percent_of_their_mean_size": 106.0}, "r²SCAN against HSE06": {"on_each_member's_sign": {"agree": 4, "disagree": 1, "too_close_to_tell": 1}, "on_each_pair's_order": {"agree": 15, "disagree": 0}, "mean_difference": -0.258, "mean_absolute_difference_as_percent_of_the_mean_size": 89.1, "mean_absolute_difference_in_changes_between_members_as_percent_of_their_mean_size": 11.9}}}, {"quantity": "the level +1/0, in eV over the valence edge of monolayer MoS₂", "methods_and_checks": ["Plane-wave PAW DFT, with waves that fade out about a cutoff of 510 eV and end at 561, the one k-point (¼, ¼, ¼) and 0.01 eV of Gaussian smearing. The meta-GGA r²SCAN and the screened hybrid HSE06 each relaxed all the atoms, at a fixed lattice. In this stack r²SCAN has rVV10 and HSE06 has D3(BJ), and the others have no dispersion. In the model that corrects for periodic images, the sheet has its bulk crystal's permittivities over one layer's spacing, and a further 0.6 Å of vacuum, with smoothed edges, parts it from the insulator on each side. That width was fitted to the far atoms' potentials in 58 charged states of such stacks with glasses, and in five with h-BN. Each cell is a periodic stack of 200 to 350 atoms or so, and a charge's images are corrected for in a model of layered dielectrics. Each charge has the lowest form that a search found near that site with the charge kept at the defect. Where a level lies outside the stack's gap, one of its charges is only metastable, and may lie several eV over a form that gives its carrier to the bands. A layer's band edges are calculated apart, in the same functional on a k-mesh, and lined up by the potential at its inner atoms. They are the bulk material's, and lack a thin layer's confinement, though a monolayer's are those of the lone sheet. A crystal's have r²SCAN's shift from spin–orbit coupling, which nothing else has, and a glass's lie in the tails of its bands. Against 10 measured levels of dangling bonds at Si and SiC under SiO₂, HSE06 was 0.58 eV off on average (28% of the gap). That failed our check, as it did no better between like cases than predicting no change. On Si its +1/0 levels were on average 0.31 eV too low (28%), and its 0/−1 levels 0.13 eV too high (12%). On SiC those of a C adatom over a second-layer C, which may not be the measured centre, were 2.01 eV too high (62%). Against 46 measured levels of main-group defects in bulk crystals, placed in the middle of such stacks' channels, HSE06 gave a value for 43, and was 0.13 eV off on average (7% of the gap). That missed our marks, but beat predicting no change between like cases. Against 24 measured levels of transition metals placed likewise, HSE06 was 0.18 eV off on average (13% of the gap). That passed our check. Against 9 measured levels in insulators, which are less surely assigned, HSE06 gave a value for 7, and was 0.54 eV off on average (8% of the insulator's calculated gap), mostly too low. That missed our marks, but beat predicting no change between like cases. Against 36 measured valence offsets at insulators, HSE06 was 0.73 eV off on average (36% of their size), mostly too low. That missed our marks, but beat predicting no change between like cases. HSE06's isotropic hyperfine couplings were a median of 22% from 9 measured ones. That missed our marks, but beat predicting no change between like cases."], "members": [{"member": "1.8 Å into the amorphous SiO₂ from interface 1, monolayer MoS₂ under amorphous SiO₂ (at O149, which was bonded to two Si)", "note": "In HSE06 these two charges are never the lowest together. In HSE06's charge +2 and +1 the whole sheet has slid along the film, as only so small a cell allows. That is in its energy. In HSE06's charge +2 and +1 the atoms that have moved or rebonded reach nearly or right across the cell, so that form may need its own periodic images. ", "HSE06": -0.38, "HISS": -0.43, "TASK": -1.06, "r²SCAN": -0.51}, {"member": "2.7 Å into the amorphous SiO₂ from interface 1, monolayer MoS₂ under amorphous SiO₂ (at O106, which was bonded to two Si)", "note": "In HSE06 these two charges are never the lowest together. A cell of twice the area moves HSE06's energy of charge +2 by +0.26 eV, so the values aren't converged to better than that.", "HSE06": -0.31, "HISS": -0.26, "TASK": -0.47, "r²SCAN": -0.43}, {"member": "4.1 Å into the amorphous SiO₂ from interface 1, monolayer MoS₂ under amorphous SiO₂ (at O130, which was bonded to two Si)", "note": "In HSE06 these two charges are never the lowest together. In HSE06's charge +2 the whole sheet has slid along the film, as only so small a cell allows. That is in its energy.", "HSE06": -1.84, "HISS": -1.75, "TASK": -2.13, "r²SCAN": -2.0}, {"member": "5.1 Å into the amorphous SiO₂ from interface 1, monolayer MoS₂ under amorphous SiO₂ (at O117, which was bonded to two Si)", "note": "In HSE06 these two charges are never the lowest together. A cell of twice the area moves HSE06's energy of charge +2 by +0.26 eV, so the values aren't converged to better than that.", "HSE06": -0.54, "HISS": -0.39, "TASK": -0.86, "r²SCAN": -0.64}, {"member": "6.1 Å into the amorphous SiO₂ from interface 1, monolayer MoS₂ under amorphous SiO₂ (at O155, which was bonded to two Si)", "note": "In HSE06 these two charges are never the lowest together.", "HSE06": 0.09, "HISS": 0.19, "TASK": -0.08, "r²SCAN": -0.08}, {"member": "7.5 Å into the amorphous SiO₂ from interface 1, monolayer MoS₂ under amorphous SiO₂ (at O97, which was bonded to two Si)", "note": "In HSE06 these two charges are never the lowest together. In HSE06's charge +2 the whole sheet has slid along the film, as only so small a cell allows. That is in its energy.", "HSE06": -1.43, "HISS": -1.22, "TASK": -1.19, "r²SCAN": -1.62}], "agreement": {"margin": 0.05, "HISS against HSE06": {"on_each_member's_sign": {"agree": 6, "disagree": 0}, "on_each_pair's_order": {"agree": 14, "disagree": 0, "too_close_to_tell": 1}, "mean_difference": 0.0917, "mean_absolute_difference_as_percent_of_the_mean_size": 14.2, "mean_absolute_difference_in_changes_between_members_as_percent_of_their_mean_size": 12.2}, "TASK against HSE06": {"on_each_member's_sign": {"agree": 5, "disagree": 1}, "on_each_pair's_order": {"agree": 14, "disagree": 1}, "mean_difference": -0.23, "mean_absolute_difference_as_percent_of_the_mean_size": 40.5, "mean_absolute_difference_in_changes_between_members_as_percent_of_their_mean_size": 39.5}, "r²SCAN against HSE06": {"on_each_member's_sign": {"agree": 5, "disagree": 1}, "on_each_pair's_order": {"agree": 15, "disagree": 0}, "mean_difference": -0.145, "mean_absolute_difference_as_percent_of_the_mean_size": 19.0, "mean_absolute_difference_in_changes_between_members_as_percent_of_their_mean_size": 4.8}}}, {"quantity": "the formation energy of charge +2, in eV, with atoms exchanged with their elements and the Fermi level at the valence edge of monolayer MoS₂", "methods_and_checks": ["Plane-wave PAW DFT, with waves that fade out about a cutoff of 510 eV and end at 561, the one k-point (¼, ¼, ¼) and 0.01 eV of Gaussian smearing. The meta-GGA r²SCAN and the screened hybrid HSE06 each relaxed all the atoms, at a fixed lattice. In this stack r²SCAN has rVV10 and HSE06 has D3(BJ), and the others have no dispersion. In the model that corrects for periodic images, the sheet has its bulk crystal's permittivities over one layer's spacing, and a further 0.6 Å of vacuum, with smoothed edges, parts it from the insulator on each side. That width was fitted to the far atoms' potentials in 58 charged states of such stacks with glasses, and in five with h-BN. Each cell is a periodic stack of 200 to 350 atoms or so, and a charge's images are corrected for in a model of layered dielectrics. Each charge has the lowest form that a search found near that site with the charge kept at the defect. Where a level lies outside the stack's gap, one of its charges is only metastable, and may lie several eV over a form that gives its carrier to the bands. A layer's band edges are calculated apart, in the same functional on a k-mesh, and lined up by the potential at its inner atoms. They are the bulk material's, and lack a thin layer's confinement, though a monolayer's are those of the lone sheet. A crystal's have r²SCAN's shift from spin–orbit coupling, which nothing else has, and a glass's lie in the tails of its bands. Against 10 measured levels of dangling bonds at Si and SiC under SiO₂, HSE06 was 0.58 eV off on average (28% of the gap). That failed our check, as it did no better between like cases than predicting no change. On Si its +1/0 levels were on average 0.31 eV too low (28%), and its 0/−1 levels 0.13 eV too high (12%). On SiC those of a C adatom over a second-layer C, which may not be the measured centre, were 2.01 eV too high (62%). Against 46 measured levels of main-group defects in bulk crystals, placed in the middle of such stacks' channels, HSE06 gave a value for 43, and was 0.13 eV off on average (7% of the gap). That missed our marks, but beat predicting no change between like cases. Against 24 measured levels of transition metals placed likewise, HSE06 was 0.18 eV off on average (13% of the gap). That passed our check. Against 9 measured levels in insulators, which are less surely assigned, HSE06 gave a value for 7, and was 0.54 eV off on average (8% of the insulator's calculated gap), mostly too low. That missed our marks, but beat predicting no change between like cases. Against 36 measured valence offsets at insulators, HSE06 was 0.73 eV off on average (36% of their size), mostly too low. That missed our marks, but beat predicting no change between like cases. HSE06's isotropic hyperfine couplings were a median of 22% from 9 measured ones. That missed our marks, but beat predicting no change between like cases."], "members": [{"member": "1.8 Å into the amorphous SiO₂ from interface 1, monolayer MoS₂ under amorphous SiO₂ (at O149, which was bonded to two Si)", "note": "In HSE06's charge +2 and +1 the whole sheet has slid along the film, as only so small a cell allows. That is in its energy. In HSE06's charge +2 and +1 the atoms that have moved or rebonded reach nearly or right across the cell, so that form may need its own periodic images. ", "HSE06": 4.7, "HISS": 5.24, "r²SCAN": 5.38}, {"member": "2.7 Å into the amorphous SiO₂ from interface 1, monolayer MoS₂ under amorphous SiO₂ (at O106, which was bonded to two Si)", "note": "A cell of twice the area moves HSE06's energy of charge +2 by +0.26 eV, so the values aren't converged to better than that.", "HSE06": 5.51, "HISS": 5.77, "r²SCAN": 6.19}, {"member": "4.1 Å into the amorphous SiO₂ from interface 1, monolayer MoS₂ under amorphous SiO₂ (at O130, which was bonded to two Si)", "note": "In HSE06's charge +2 the whole sheet has slid along the film, as only so small a cell allows. That is in its energy.", "HSE06": 6.11, "HISS": 6.25, "r²SCAN": 6.79}, {"member": "5.1 Å into the amorphous SiO₂ from interface 1, monolayer MoS₂ under amorphous SiO₂ (at O117, which was bonded to two Si)", "note": "A cell of twice the area moves HSE06's energy of charge +2 by +0.26 eV, so the values aren't converged to better than that.", "HSE06": 4.8, "HISS": 4.88, "r²SCAN": 5.4}, {"member": "6.1 Å into the amorphous SiO₂ from interface 1, monolayer MoS₂ under amorphous SiO₂ (at O155, which was bonded to two Si)", "HSE06": 5.11, "HISS": 5.11, "r²SCAN": 5.88}, {"member": "7.5 Å into the amorphous SiO₂ from interface 1, monolayer MoS₂ under amorphous SiO₂ (at O97, which was bonded to two Si)", "note": "In HSE06's charge +2 the whole sheet has slid along the film, as only so small a cell allows. That is in its energy.", "HSE06": 6.11, "HISS": 6.2, "r²SCAN": 6.64}], "agreement": {"margin": 0.05, "all methods": {"on_each_member's_sign": {"agree": 6, "disagree": 0}, "on_each_pair's_order": {"agree": 12, "disagree": 2, "too_close_to_tell": 1}}, "HISS against HSE06": {"on_each_member's_sign": {"agree": 6, "disagree": 0}, "on_each_pair's_order": {"agree": 12, "disagree": 2, "too_close_to_tell": 1}, "mean_difference": 0.185, "mean_absolute_difference_as_percent_of_the_mean_size": 3.4, "mean_absolute_difference_in_changes_between_members_as_percent_of_their_mean_size": 28.9}, "r²SCAN against HSE06": {"on_each_member's_sign": {"agree": 6, "disagree": 0}, "on_each_pair's_order": {"agree": 13, "disagree": 0, "too_close_to_tell": 2}, "mean_difference": 0.657, "mean_absolute_difference_as_percent_of_the_mean_size": 12.2, "mean_absolute_difference_in_changes_between_members_as_percent_of_their_mean_size": 12.7}}}, {"quantity": "the formation energy of charge +1, in eV, with atoms exchanged with their elements and the Fermi level at the valence edge of monolayer MoS₂", "methods_and_checks": ["Plane-wave PAW DFT, with waves that fade out about a cutoff of 510 eV and end at 561, the one k-point (¼, ¼, ¼) and 0.01 eV of Gaussian smearing. The meta-GGA r²SCAN and the screened hybrid HSE06 each relaxed all the atoms, at a fixed lattice. In this stack r²SCAN has rVV10 and HSE06 has D3(BJ), and the others have no dispersion. In the model that corrects for periodic images, the sheet has its bulk crystal's permittivities over one layer's spacing, and a further 0.6 Å of vacuum, with smoothed edges, parts it from the insulator on each side. That width was fitted to the far atoms' potentials in 58 charged states of such stacks with glasses, and in five with h-BN. Each cell is a periodic stack of 200 to 350 atoms or so, and a charge's images are corrected for in a model of layered dielectrics. Each charge has the lowest form that a search found near that site with the charge kept at the defect. Where a level lies outside the stack's gap, one of its charges is only metastable, and may lie several eV over a form that gives its carrier to the bands. A layer's band edges are calculated apart, in the same functional on a k-mesh, and lined up by the potential at its inner atoms. They are the bulk material's, and lack a thin layer's confinement, though a monolayer's are those of the lone sheet. A crystal's have r²SCAN's shift from spin–orbit coupling, which nothing else has, and a glass's lie in the tails of its bands. Against 10 measured levels of dangling bonds at Si and SiC under SiO₂, HSE06 was 0.58 eV off on average (28% of the gap). That failed our check, as it did no better between like cases than predicting no change. On Si its +1/0 levels were on average 0.31 eV too low (28%), and its 0/−1 levels 0.13 eV too high (12%). On SiC those of a C adatom over a second-layer C, which may not be the measured centre, were 2.01 eV too high (62%). Against 46 measured levels of main-group defects in bulk crystals, placed in the middle of such stacks' channels, HSE06 gave a value for 43, and was 0.13 eV off on average (7% of the gap). That missed our marks, but beat predicting no change between like cases. Against 24 measured levels of transition metals placed likewise, HSE06 was 0.18 eV off on average (13% of the gap). That passed our check. Against 9 measured levels in insulators, which are less surely assigned, HSE06 gave a value for 7, and was 0.54 eV off on average (8% of the insulator's calculated gap), mostly too low. That missed our marks, but beat predicting no change between like cases. Against 36 measured valence offsets at insulators, HSE06 was 0.73 eV off on average (36% of their size), mostly too low. That missed our marks, but beat predicting no change between like cases. HSE06's isotropic hyperfine couplings were a median of 22% from 9 measured ones. That missed our marks, but beat predicting no change between like cases."], "members": [{"member": "1.8 Å into the amorphous SiO₂ from interface 1, monolayer MoS₂ under amorphous SiO₂ (at O149, which was bonded to two Si)", "note": "In HSE06's charge +2 and +1 the whole sheet has slid along the film, as only so small a cell allows. That is in its energy. In HSE06's charge +2 and +1 the atoms that have moved or rebonded reach nearly or right across the cell, so that form may need its own periodic images. ", "HSE06": 6.12, "HISS": 6.42, "r²SCAN": 6.37}, {"member": "2.7 Å into the amorphous SiO₂ from interface 1, monolayer MoS₂ under amorphous SiO₂ (at O106, which was bonded to two Si)", "note": "A cell of twice the area moves HSE06's energy of charge +2 by +0.26 eV, so the values aren't converged to better than that.", "HSE06": 5.98, "HISS": 6.14, "r²SCAN": 6.23}, {"member": "4.1 Å into the amorphous SiO₂ from interface 1, monolayer MoS₂ under amorphous SiO₂ (at O130, which was bonded to two Si)", "note": "In HSE06's charge +2 the whole sheet has slid along the film, as only so small a cell allows. That is in its energy.", "HSE06": 7.08, "HISS": 7.27, "r²SCAN": 7.4}, {"member": "5.1 Å into the amorphous SiO₂ from interface 1, monolayer MoS₂ under amorphous SiO₂ (at O117, which was bonded to two Si)", "note": "A cell of twice the area moves HSE06's energy of charge +2 by +0.26 eV, so the values aren't converged to better than that.", "HSE06": 5.66, "HISS": 5.72, "r²SCAN": 5.94}, {"member": "6.1 Å into the amorphous SiO₂ from interface 1, monolayer MoS₂ under amorphous SiO₂ (at O155, which was bonded to two Si)", "HSE06": 5.76, "HISS": 5.87, "r²SCAN": 6.07}, {"member": "7.5 Å into the amorphous SiO₂ from interface 1, monolayer MoS₂ under amorphous SiO₂ (at O97, which was bonded to two Si)", "note": "In HSE06's charge +2 the whole sheet has slid along the film, as only so small a cell allows. That is in its energy.", "HSE06": 7.19, "HISS": 7.32, "r²SCAN": 7.51}], "agreement": {"margin": 0.05, "all methods": {"on_each_member's_sign": {"agree": 6, "disagree": 0}, "on_each_pair's_order": {"agree": 14, "disagree": 0, "too_close_to_tell": 1}}, "HISS against HSE06": {"on_each_member's_sign": {"agree": 6, "disagree": 0}, "on_each_pair's_order": {"agree": 14, "disagree": 0, "too_close_to_tell": 1}, "mean_difference": 0.158, "mean_absolute_difference_as_percent_of_the_mean_size": 2.5, "mean_absolute_difference_in_changes_between_members_as_percent_of_their_mean_size": 12.5}, "r²SCAN against HSE06": {"on_each_member's_sign": {"agree": 6, "disagree": 0}, "on_each_pair's_order": {"agree": 15, "disagree": 0}, "mean_difference": 0.288, "mean_absolute_difference_as_percent_of_the_mean_size": 4.6, "mean_absolute_difference_in_changes_between_members_as_percent_of_their_mean_size": 5.0}}}, {"quantity": "the formation energy of charge 0, in eV, with atoms exchanged with their elements", "methods_and_checks": ["Plane-wave PAW DFT, with waves that fade out about a cutoff of 510 eV and end at 561, the one k-point (¼, ¼, ¼) and 0.01 eV of Gaussian smearing. The meta-GGA r²SCAN and the screened hybrid HSE06 each relaxed all the atoms, at a fixed lattice. In this stack r²SCAN has rVV10 and HSE06 has D3(BJ), and the others have no dispersion. In the model that corrects for periodic images, the sheet has its bulk crystal's permittivities over one layer's spacing, and a further 0.6 Å of vacuum, with smoothed edges, parts it from the insulator on each side. That width was fitted to the far atoms' potentials in 58 charged states of such stacks with glasses, and in five with h-BN. Each cell is a periodic stack of 200 to 350 atoms or so, and a charge's images are corrected for in a model of layered dielectrics. Each charge has the lowest form that a search found near that site with the charge kept at the defect. Where a level lies outside the stack's gap, one of its charges is only metastable, and may lie several eV over a form that gives its carrier to the bands. A layer's band edges are calculated apart, in the same functional on a k-mesh, and lined up by the potential at its inner atoms. They are the bulk material's, and lack a thin layer's confinement, though a monolayer's are those of the lone sheet. A crystal's have r²SCAN's shift from spin–orbit coupling, which nothing else has, and a glass's lie in the tails of its bands. Against 10 measured levels of dangling bonds at Si and SiC under SiO₂, HSE06 was 0.58 eV off on average (28% of the gap). That failed our check, as it did no better between like cases than predicting no change. On Si its +1/0 levels were on average 0.31 eV too low (28%), and its 0/−1 levels 0.13 eV too high (12%). On SiC those of a C adatom over a second-layer C, which may not be the measured centre, were 2.01 eV too high (62%). Against 46 measured levels of main-group defects in bulk crystals, placed in the middle of such stacks' channels, HSE06 gave a value for 43, and was 0.13 eV off on average (7% of the gap). That missed our marks, but beat predicting no change between like cases. Against 24 measured levels of transition metals placed likewise, HSE06 was 0.18 eV off on average (13% of the gap). That passed our check. Against 9 measured levels in insulators, which are less surely assigned, HSE06 gave a value for 7, and was 0.54 eV off on average (8% of the insulator's calculated gap), mostly too low. That missed our marks, but beat predicting no change between like cases. Against 36 measured valence offsets at insulators, HSE06 was 0.73 eV off on average (36% of their size), mostly too low. That missed our marks, but beat predicting no change between like cases. HSE06's isotropic hyperfine couplings were a median of 22% from 9 measured ones. That missed our marks, but beat predicting no change between like cases."], "members": [{"member": "1.8 Å into the amorphous SiO₂ from interface 1, monolayer MoS₂ under amorphous SiO₂ (at O149, which was bonded to two Si)", "note": "In HSE06's charge +2 and +1 the whole sheet has slid along the film, as only so small a cell allows. That is in its energy. In HSE06's charge +2 and +1 the atoms that have moved or rebonded reach nearly or right across the cell, so that form may need its own periodic images. ", "HSE06": 5.73, "HISS": 5.99, "r²SCAN": 5.87}, {"member": "2.7 Å into the amorphous SiO₂ from interface 1, monolayer MoS₂ under amorphous SiO₂ (at O106, which was bonded to two Si)", "note": "A cell of twice the area moves HSE06's energy of charge +2 by +0.26 eV, so the values aren't converged to better than that.", "HSE06": 5.67, "HISS": 5.89, "r²SCAN": 5.8}, {"member": "4.1 Å into the amorphous SiO₂ from interface 1, monolayer MoS₂ under amorphous SiO₂ (at O130, which was bonded to two Si)", "note": "In HSE06's charge +2 the whole sheet has slid along the film, as only so small a cell allows. That is in its energy.", "HSE06": 5.25, "HISS": 5.52, "r²SCAN": 5.4}, {"member": "5.1 Å into the amorphous SiO₂ from interface 1, monolayer MoS₂ under amorphous SiO₂ (at O117, which was bonded to two Si)", "note": "A cell of twice the area moves HSE06's energy of charge +2 by +0.26 eV, so the values aren't converged to better than that.", "HSE06": 5.13, "HISS": 5.33, "r²SCAN": 5.3}, {"member": "6.1 Å into the amorphous SiO₂ from interface 1, monolayer MoS₂ under amorphous SiO₂ (at O155, which was bonded to two Si)", "HSE06": 5.85, "HISS": 6.06, "r²SCAN": 6.0}, {"member": "7.5 Å into the amorphous SiO₂ from interface 1, monolayer MoS₂ under amorphous SiO₂ (at O97, which was bonded to two Si)", "note": "In HSE06's charge +2 the whole sheet has slid along the film, as only so small a cell allows. That is in its energy.", "HSE06": 5.75, "HISS": 6.1, "r²SCAN": 5.89}], "agreement": {"margin": 0.05, "all methods": {"on_each_member's_sign": {"agree": 6, "disagree": 0}, "on_each_pair's_order": {"agree": 13, "disagree": 0, "too_close_to_tell": 2}}, "HISS against HSE06": {"on_each_member's_sign": {"agree": 6, "disagree": 0}, "on_each_pair's_order": {"agree": 13, "disagree": 0, "too_close_to_tell": 2}, "mean_difference": 0.252, "mean_absolute_difference_as_percent_of_the_mean_size": 4.5, "mean_absolute_difference_in_changes_between_members_as_percent_of_their_mean_size": 18.8}, "r²SCAN against HSE06": {"on_each_member's_sign": {"agree": 6, "disagree": 0}, "on_each_pair's_order": {"agree": 14, "disagree": 0, "too_close_to_tell": 1}, "mean_difference": 0.147, "mean_absolute_difference_as_percent_of_the_mean_size": 2.6, "mean_absolute_difference_in_changes_between_members_as_percent_of_their_mean_size": 4.7}}}]}